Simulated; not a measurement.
{"formula": "La5RuSi2", "space_group": "Pbam", "property": "relaxed structure and formation energy", "method": {"name": "r²SCAN", "program": "dft", "known_error": "On alloys and other crystals with few anions or none in our tests, it missed measured formation enthalpies by 0.05 eV per atom and volumes by 1.5% on average. Its competing phases and elements may have used any of our builds. Put on one zero, their energies agreed within 0.13 meV per atom in nine of ten, but about one magnetic run in fifty ended in another state."}, "notes": ["A learned potential took the relaxation's first steps, and DFT finished it. No distortion of lower symmetry was looked for, except any that an order of spins or orbitals brings, so the crystal may be unstable against one.", "The hull is built from a list of measured and predicted phases of these elements, in the same method. Most of those were relaxed by a learned potential and then loosely by DFT, which in a few left the potential's cell as it was.", "In our tests the cohesive energies of 22 transition metals missed by 0.4 eV per atom on average, and a compound carries its elements' errors in proportion.", "The states at the Fermi level are averaged over about 0.1 eV.", "A label such as La1 counts that element's sites, in the structure's order.", "The formation energy is relative to double hcp La, hcp Ru and diamond Si.", "Our list of phases has no other structure of this formula, so none was compared."], "values": {"formation_energy_eV_per_atom": -0.596, "energy_above_hull_meV_per_atom": 0, "cohesive_energy_eV_per_atom": 5.01, "band_gap_eV": 0.0, "states_at_fermi_level_per_eV_per_atom": 0.84, "unenhanced_sommerfeld_coefficient_mJ_per_K2_per_mol_of_atoms": 1.99, "density_g_per_cm3": 6.19, "volume_Å3_per_atom": 28.56, "magnetic_order": "none", "dimensions_of_bonding": 3, "is_polar": false, "nearest_neighbours_Å": {"La–Ru": 2.71, "La–Si": 3.17}, "neighbours": {"La1": "4 Si at 3.17 Å and 8 La (4 at 3.49, 2 at 3.77 and 2 at 3.84 Å)", "La2": "1 Ru at 2.71 Å, 4 Si at 3.30 Å and 6 La (1 at 3.77, 3 at 3.84 and 2 at 3.91 Å)", "La3": "2 Ru at 2.95 Å (104° apart), 3 Si (2 at 3.31 and 1 at 3.43 Å) and 7 La at 3.49 to 3.91 Å", "Ru": "6 La (2 at 2.71 and 4 at 2.95 Å) [octahedron, angles 76 to 104°]", "Si": "9 La at 3.17 to 3.43 Å"}, "lowest_mixture_of_other_formulas": [{"formula": "La4Si3", "space_group": "I-43d", "share_of_atoms": 0.471, "formation_energy_eV_per_atom": -0.762, "structure_is_by_analogy": true}, {"formula": "La4Ru", "space_group": "I4_1/amd", "share_of_atoms": 0.385, "formation_energy_eV_per_atom": -0.244, "structure_is_from": "Alexandria"}, {"formula": "LaRuSi", "space_group": "P4/nmm", "share_of_atoms": 0.144, "formation_energy_eV_per_atom": -0.846, "structure_is_from": "the Materials Project"}], "energy_above_that_mixture_meV_per_atom": -21}, "structure": {"cell": {"a": 8.073, "b": 12.158, "c": 4.655}, "sites": [["La", "2a", 0, 0, 0], ["La", "4g", 0.1363, 0.2964, 0], ["La", "4h", 0.1968, 0.5708, 0.5], ["Ru", "2c", 0, 0.5, 0], ["Si", "4h", 0.0794, 0.8313, 0.5]], "relaxed_in": "r²SCAN", "before_relaxation": {"source": "a guess, made by putting other elements into another crystal's structure, and relaxing or resizing it with learned potentials", "space_group": "Pbam", "cell": {"a": 7.968, "b": 12.475, "c": 4.555}, "sites": [["La", "2a", 0, 0, 0], ["La", "4g", 0.149, 0.2962, 0], ["La", "4h", 0.1908, 0.5683, 0.5], ["Ru", "2c", 0, 0.5, 0], ["Si", "4h", 0.0665, 0.8296, 0.5]]}}, "notes_on_the_results": {"notes": ["No lower state came from starting with parallel or opposed spins."]}, "run_times": {"relaxation_and_ground_state": ["The learned potential PET-MAD, first guess at the structure, which DFT may not use (16 atoms): 15 s on 4 vCPUs (AMD EPYC).", "r²SCAN single point, 2 runs (16 atoms): 20 s (72 k-points, light settings) and 59 s (24 k-points, spin-polarised) on 4 vCPUs (AMD EPYC).", "r²SCAN single point, 11 runs (16 atoms): from 14 s to 23 s (both of those: 72 k-points, spin-polarised, light settings) on 16 vCPUs (AMD EPYC), summing to 3.4 min.", "r²SCAN relaxation (16 atoms, 96 k-points, 8 steps): 25 s on 16 vCPUs (AMD EPYC).", "r²SCAN single point with band energies (16 atoms, 120 k-points, bands at 108 k-points): 26 s on 16 vCPUs (AMD EPYC).", "Together these used 74 vCPU-minutes."]}}